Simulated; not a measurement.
{"formula": "CsPuSnI6", "space_group": "P312", "property": "effective masses", "method": {"name": "r²SCAN+rVV10 without spin–orbit coupling or phonons, as the bare bands' conductivity masses, averaged over each edge's carriers at 300 K", "program": "The DFT code and BoltzTraP2 26.3.1"}, "notes": ["A carrier's mass is the harmonic mean over directions.", "The distance to the next band is the least at one k-point, among the states within 0.1 eV of the edge.", "The masses are averaged over magnetic domains.", "A density-of-states mass is that of one band with both spins which would hold as many carriers.", "The moments are held in their order, which a real crystal may have lost at 300 K. Another order, even of nearly the same energy, can halve or double a heavy mass.", "Values are capped at 50 mₑ. A heavier mass is only rough, and the interpolation's noise can make it far too light.", "In reality an actinide's 5f bands are much changed by spin–orbit coupling and by correlation, which are left out, so the figures for any edge that is made of them are only a rough guide.", "Coordinates of k are in the reciprocal axes of the conventional cell.", "The remaining notes are on the crystal's structure and ground state.", "A partly filled 5f shell has several states in r²SCAN, and a calculation can end in one that is up to 0.1 eV per atom above the lowest, with another gap and another ranking of the magnetic orders.", "r²SCAN puts the filled 5f levels of plutonium too high and the empty ones too low, so the real gap may be much wider than r²SCAN's, as it was by 1.5 to 2 eV in our tests of three dioxides.", "With spin–orbit coupling a gap in r²SCAN+rVV10 is usually too narrow, so it needn't be nearer the real one than the gap without.", "r²SCAN+rVV10 can choose the wrong magnetic order, or give one to a crystal that really has none."], "caution": "Some of these results are doubtful; see the notes after them.", "structure": {"cell": {"a": 8.149, "c": 7.819}, "sites": [["Cs", "1a", 0, 0, 0], ["Pu", "1d", "1/3", "2/3", 0.5], ["Sn", "1f", "2/3", "1/3", 0.5], ["I", "6l", 0.0058, 0.3881, 0.2636]], "relaxed_in": "r²SCAN+rVV10", "starting_structure": "a calculated one from the Alexandria database"}, "values": {"electron_mass_mₑ": "over 50", "electron_masses_by_direction_mₑ": {"in the ab plane": "over 50", "along c": "over 50"}, "electron_density_of_states_mass_mₑ": 18, "effective_density_of_conduction_states_at_300_K_per_cm3": 1.9e+21, "conduction_bottom_at": "A", "distance_to_the_next_conduction_band_of_its_spin_eV": 0.0, "distance_to_the_conduction_bottom_of_the_other_spin_eV": 1.68, "hole_mass_mₑ": "over 50", "hole_masses_by_direction_mₑ": {"in the ab plane": "over 50", "along c": "over 50"}, "hole_density_of_states_mass_mₑ": 14, "effective_density_of_valence_states_at_300_K_per_cm3": 1.3e+21, "valence_top_at": "near k = (0.56, −0.28, 0.26)", "distance_to_the_next_valence_band_of_its_spin_eV": 0.09, "distance_to_the_valence_top_of_the_other_spin_eV": 0.31}, "ground_state": {"method": "r²SCAN+rVV10", "program": "dft", "energy_above_hull_meV_per_atom": 43, "magnetic_order": "ferromagnetic", "kind_of_order_is_decided_in_this_method": false}, "notes_on_the_results": {"notes": ["The conduction band comes within 0.02 eV of its bottom at a point near k = (0.56, −0.28, 0.26) too.", "Electrons, whose edge lies at A: 120 mₑ in the ab plane and 100 along c, with a harmonic mean of 110. Their band comes within 0.02 eV of that edge at a point near k = (0.56, −0.28, 0.26), where the gap counts as direct. Their density-of-states mass, that of one band with both spins which would hold as many carriers as all their valleys do, is 17.9 mₑ. At the edge's own wavevector, the next band of its spin lies 0.04 eV higher. Among the states within 0.1 eV of the edge, that vertical distance falls to zero. The other spin's edge lies about 1.68 eV higher.", "Holes, whose edge lies at a point near k = (0.56, −0.28, 0.26): 100 mₑ in the ab plane and 950 along c, with a harmonic mean of 150. Their density-of-states mass, that of one band with both spins which would hold as many carriers as all their valleys do, is 13.9 mₑ. At the edge's own wavevector, the next band of its spin lies 0.10 eV lower. Among the states within 0.1 eV of the edge, that vertical distance falls to about 0.09 eV. The other spin's edge lies about 0.31 eV lower.", "The gap of these bands, 1.02 eV, is well under HSE06's, 2.41, so their edges may be other states than the real ones, or have other shapes.", "The remaining notes are on the crystal's structure and ground state.", "The ground state's moments on plutonium are the spins alone, without the orbital moments that spin–orbit coupling brings. The real moments on plutonium, and their order, may be quite different, or they may vanish.", "The magnetic order is undecided, since the lowest states are too close to rank with confidence. The spins lie 7.9 Å or more apart and hardly couple, so they would be paramagnetic at all but the lowest temperatures.", "A distortion to a lower symmetry strains the crystal by up to 1.3% and shifts atoms by up to 0.05 Å, which is averaged out in the structure that is given."], "on_the_method": {"known_error": "We have no test on magnets or on bands as narrow as its electrons' and holes', whose masses depend strongly on the functional, and whose real carriers often hop as small polarons."}}, "run_times": {"this_property": ["r²SCAN+rVV10 single point with band energies, 5 runs (9 atoms, 90 k-points, spin-polarised): from 1.9 min (bands at 45 k-points) to 8.6 min (bands at 320 k-points) on 16 vCPUs, summing to 25 min.", "BoltzTraP2, band interpolation and Boltzmann transport (9 atoms, 7 bands, 49 irreducible k-points): 3 s on 4 vCPUs (AMD EPYC).", "Together these used 6.6 vCPU-hours."]}}